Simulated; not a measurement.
{"series": "ZrO2 with n Si on cation sites, in a cell of 32 formula units, stress-free", "what_changes": "the number n", "about": "These values are gathered from the members' own records, and the series may have further members that aren't given here. A pair of members is compared in the methods that have both. The methods disagree on it if two put it in opposite orders, each by more than any stated margin, and it's otherwise too close to tell if one is within that margin. Signs are counted likewise. A percentage is null where the mean size is within the margin. Agreement between methods doesn't show that they're right.", "quantities": [{"quantity": "the monoclinic (P2₁/c) phase's energy over the polar phase's, in meV per formula unit", "methods_and_checks": ["DFT, from structures that the learned potential PET-MAD proposed. Each semilocal functional has its own relaxations, and any other method is a single point on those of r²SCAN+rVV10. The nearest checks against measurements follow, for r²SCAN+rVV10. The tetragonal phase's energy over the monoclinic's at 0 K, against the heats of that change in hot HfO2 and ZrO2: 28% too high on 2 values (mark 30%); the change is 98% off. This missed our marks. Whether the dopants with which one lab found a high remanent polarisation (Y, La, Sr, Ba, Nd, Sm and Er) favour polar over monoclinic HfO2, at 6.25%, more than those with a low one (Al, Ga, In, Mg, Co and Ni): 42 of 42 pairs go the right way. This met our marks. The order within either group wasn't tested. Which way HfO2's phases move with more Y, Sr, Ba, Mg or Ce, against experiment: 5 of 6 go the right way. This met our marks. The wrong one is Mg's."], "members": [{"member": "n = 0 (Zr32O64)", "r²SCAN+rVV10": -34.2, "r²SCAN": -50.4, "PBEsol": -52.7, "LDA": -39.5, "HSE06": -62.7, "RPA@r²SCAN": -39.3}, {"member": "n = 1 (Zr31SiO64)", "r²SCAN+rVV10": -31.4, "r²SCAN": -47.7, "PBEsol": -49.8, "LDA": -37.2, "HSE06": -61.8}, {"member": "n = 2 (Zr30Si2O64)", "r²SCAN+rVV10": -27.8, "r²SCAN": -43.4, "PBEsol": -41.5, "LDA": -29.1, "HSE06": -57.2}, {"member": "n = 3 (Zr29Si3O64)", "note": "No value, as the polar phase relaxed to a structure nearer to the tetragonal phase."}, {"member": "n = 4 (Zr28Si4O64)", "note": "No value, as the polar phase relaxed to a structure nearer to the tetragonal phase."}, {"member": "n = 6 (Zr26Si6O64)", "note": "No value, as the polar phase relaxed to a structure nearer to the tetragonal phase."}], "agreement": {"margin": 2.0, "all methods": {"on_each_member's_sign": {"agree": 3, "disagree": 0}, "on_each_pair's_order": {"agree": 2, "disagree": 0, "too_close_to_tell": 1}}, "r²SCAN against r²SCAN+rVV10": {"on_each_member's_sign": {"agree": 3, "disagree": 0}, "on_each_pair's_order": {"agree": 3, "disagree": 0}, "mean_difference": -16.0, "mean_absolute_difference_as_percent_of_the_mean_size": 51.5, "mean_absolute_difference_in_changes_between_members_as_percent_of_their_mean_size": 10.9}, "PBEsol against r²SCAN+rVV10": {"on_each_member's_sign": {"agree": 3, "disagree": 0}, "on_each_pair's_order": {"agree": 3, "disagree": 0}, "mean_difference": -16.9, "mean_absolute_difference_as_percent_of_the_mean_size": 54.2, "mean_absolute_difference_in_changes_between_members_as_percent_of_their_mean_size": 75.0}, "LDA against r²SCAN+rVV10": {"on_each_member's_sign": {"agree": 3, "disagree": 0}, "on_each_pair's_order": {"agree": 3, "disagree": 0}, "mean_difference": -4.13, "mean_absolute_difference_as_percent_of_the_mean_size": 13.3, "mean_absolute_difference_in_changes_between_members_as_percent_of_their_mean_size": 70.3}, "HSE06 against r²SCAN+rVV10": {"on_each_member's_sign": {"agree": 3, "disagree": 0}, "on_each_pair's_order": {"agree": 2, "disagree": 0, "too_close_to_tell": 1}, "mean_difference": -29.4, "mean_absolute_difference_as_percent_of_the_mean_size": 94.5, "mean_absolute_difference_in_changes_between_members_as_percent_of_their_mean_size": 29.7}}}, {"quantity": "the tetragonal (P4₂/nmc) phase's energy over the polar phase's, in meV per formula unit", "methods_and_checks": ["DFT, from structures that the learned potential PET-MAD proposed. Each semilocal functional has its own relaxations, and any other method is a single point on those of r²SCAN+rVV10. The nearest checks against measurements follow, for r²SCAN+rVV10. The tetragonal phase's energy over the monoclinic's at 0 K, against the heats of that change in hot HfO2 and ZrO2: 28% too high on 2 values (mark 30%); the change is 98% off. This missed our marks. Whether the dopants with which one lab found a high remanent polarisation (Y, La, Sr, Ba, Nd, Sm and Er) favour polar over monoclinic HfO2, at 6.25%, more than those with a low one (Al, Ga, In, Mg, Co and Ni): 42 of 42 pairs go the right way. This met our marks. The order within either group wasn't tested. Which way HfO2's phases move with more Y, Sr, Ba, Mg or Ce, against experiment: 5 of 6 go the right way. This met our marks. The wrong one is Mg's."], "members": [{"member": "n = 0 (Zr32O64)", "r²SCAN+rVV10": 26.8, "r²SCAN": 30.4, "PBEsol": 26.0, "LDA": 10.1, "HSE06": 31.7, "RPA@r²SCAN": 24.3}, {"member": "n = 1 (Zr31SiO64)", "r²SCAN+rVV10": -19.8, "r²SCAN": -14.7, "PBEsol": -13.6, "LDA": -31.9, "HSE06": -12.1}, {"member": "n = 2 (Zr30Si2O64)", "r²SCAN+rVV10": -41.4, "r²SCAN": -35.0, "PBEsol": -33.2, "LDA": -49.7, "HSE06": -31.5}, {"member": "n = 3 (Zr29Si3O64)", "note": "No value, as the polar phase relaxed to a structure nearer to the tetragonal phase."}, {"member": "n = 4 (Zr28Si4O64)", "note": "No value, as the polar phase relaxed to a structure nearer to the tetragonal phase."}, {"member": "n = 6 (Zr26Si6O64)", "note": "No value, as the polar phase relaxed to a structure nearer to the tetragonal phase."}], "agreement": {"margin": 2.0, "all methods": {"on_each_member's_sign": {"agree": 3, "disagree": 0}, "on_each_pair's_order": {"agree": 3, "disagree": 0}}, "r²SCAN against r²SCAN+rVV10": {"on_each_member's_sign": {"agree": 3, "disagree": 0}, "on_each_pair's_order": {"agree": 3, "disagree": 0}, "mean_difference": 5.03, "mean_absolute_difference_as_percent_of_the_mean_size": 17.2, "mean_absolute_difference_in_changes_between_members_as_percent_of_their_mean_size": 4.1}, "PBEsol against r²SCAN+rVV10": {"on_each_member's_sign": {"agree": 3, "disagree": 0}, "on_each_pair's_order": {"agree": 3, "disagree": 0}, "mean_difference": 4.53, "mean_absolute_difference_as_percent_of_the_mean_size": 17.3, "mean_absolute_difference_in_changes_between_members_as_percent_of_their_mean_size": 13.2}, "LDA against r²SCAN+rVV10": {"on_each_member's_sign": {"agree": 3, "disagree": 0}, "on_each_pair's_order": {"agree": 3, "disagree": 0}, "mean_difference": -12.4, "mean_absolute_difference_as_percent_of_the_mean_size": 42.2, "mean_absolute_difference_in_changes_between_members_as_percent_of_their_mean_size": 12.3}, "HSE06 against r²SCAN+rVV10": {"on_each_member's_sign": {"agree": 3, "disagree": 0}, "on_each_pair's_order": {"agree": 3, "disagree": 0}, "mean_difference": 7.5, "mean_absolute_difference_as_percent_of_the_mean_size": 25.6, "mean_absolute_difference_in_changes_between_members_as_percent_of_their_mean_size": 7.3}}}, {"quantity": "the polar phase's gap, in eV", "methods_and_checks": ["DFT, from structures that the learned potential PET-MAD proposed. Each semilocal functional has its own relaxations, and any other method is a single point on those of r²SCAN+rVV10. The gap counts a defect's level. The nearest checks against measurements follow. The HSE06 gap, against a film of Hf0.5Zr0.5O2: 6% too high on 1 value (mark 10%). This met our marks."], "members": [{"member": "n = 0 (Zr32O64)", "r²SCAN+rVV10": 4.4, "r²SCAN": 4.4, "PBEsol": 3.87, "LDA": 3.9, "HSE06": 5.52, "G₀W₀@r²SCAN": 5.76}, {"member": "n = 1 (Zr31SiO64)", "r²SCAN+rVV10": 4.39, "r²SCAN": 4.41, "PBEsol": 3.83, "LDA": 3.84, "HSE06": 5.52}, {"member": "n = 2 (Zr30Si2O64)", "r²SCAN+rVV10": 4.29, "r²SCAN": 4.33, "PBEsol": 3.78, "LDA": 3.77, "HSE06": 5.43}, {"member": "n = 3 (Zr29Si3O64)", "note": "No value, as the polar phase relaxed to a structure nearer to the tetragonal phase."}, {"member": "n = 4 (Zr28Si4O64)", "note": "No value, as the polar phase relaxed to a structure nearer to the tetragonal phase."}, {"member": "n = 6 (Zr26Si6O64)", "note": "No value, as the polar phase relaxed to a structure nearer to the tetragonal phase."}], "agreement": {"margin": 0.03, "all methods": {"on_each_member's_sign": {"agree": 3, "disagree": 0}, "on_each_pair's_order": {"agree": 2, "disagree": 0, "too_close_to_tell": 1}}, "r²SCAN against r²SCAN+rVV10": {"on_each_member's_sign": {"agree": 3, "disagree": 0}, "on_each_pair's_order": {"agree": 2, "disagree": 0, "too_close_to_tell": 1}, "mean_difference": 0.02, "mean_absolute_difference_as_percent_of_the_mean_size": 0.5, "mean_absolute_difference_in_changes_between_members_as_percent_of_their_mean_size": 36.4}, "PBEsol against r²SCAN+rVV10": {"on_each_member's_sign": {"agree": 3, "disagree": 0}, "on_each_pair's_order": {"agree": 2, "disagree": 0, "too_close_to_tell": 1}, "mean_difference": -0.533, "mean_absolute_difference_as_percent_of_the_mean_size": 12.2, "mean_absolute_difference_in_changes_between_members_as_percent_of_their_mean_size": 45.5}, "LDA against r²SCAN+rVV10": {"on_each_member's_sign": {"agree": 3, "disagree": 0}, "on_each_pair's_order": {"agree": 2, "disagree": 0, "too_close_to_tell": 1}, "mean_difference": -0.523, "mean_absolute_difference_as_percent_of_the_mean_size": 12.0, "mean_absolute_difference_in_changes_between_members_as_percent_of_their_mean_size": 45.5}, "HSE06 against r²SCAN+rVV10": {"on_each_member's_sign": {"agree": 3, "disagree": 0}, "on_each_pair's_order": {"agree": 2, "disagree": 0, "too_close_to_tell": 1}, "mean_difference": 1.13, "mean_absolute_difference_as_percent_of_the_mean_size": 25.9, "mean_absolute_difference_in_changes_between_members_as_percent_of_their_mean_size": 18.2}}}, {"quantity": "the barrier to uniform reversal by the tetragonal structure, in meV per formula unit", "methods_and_checks": ["DFT, from structures that the learned potential PET-MAD proposed. Each semilocal functional has its own relaxations, and any other method is a single point on those of r²SCAN+rVV10. A barrier is its top over the starting state, so it leaves out the larger climb from any lower structure on the way. Barriers have no measured values. The nearest checks against measurements follow, for r²SCAN+rVV10. The steepest slope of a uniform reversal's energy against its polarisation, on the route where it's least, against the coercive fields along c of (111) HfO2 films with Ce, Y or Zr: 7.7 times as large on 5 values (mark 50%). This missed our marks. Films switch by nuclei and moving walls."], "members": [{"member": "n = 0 (Zr32O64)", "r²SCAN+rVV10": 42.2, "r²SCAN": 40.8, "PBEsol": 41.5, "LDA": 39.0, "HSE06": 41.1, "RPA@r²SCAN": 45.6}, {"member": "n = 1 (Zr31SiO64)", "note": "Its own record lists a doubt. In r²SCAN+rVV10 the band by the tetragonal structure passes through a structure 20 meV per formula unit below both polar states. The barrier that is given counts from the start, and the climb out of that structure is larger.", "r²SCAN+rVV10": 8.8, "r²SCAN": 6.2, "PBEsol": 14.2, "LDA": 16.1, "HSE06": 7.1}, {"member": "n = 2 (Zr30Si2O64)", "note": "No value, as the reversed state relaxed to a structure nearer to the tetragonal phase."}, {"member": "n = 3 (Zr29Si3O64)", "note": "No value, as the polar phase relaxed to a structure nearer to the tetragonal phase."}, {"member": "n = 4 (Zr28Si4O64)", "note": "No value, as the polar phase relaxed to a structure nearer to the tetragonal phase."}, {"member": "n = 6 (Zr26Si6O64)", "note": "No value, as the polar phase relaxed to a structure nearer to the tetragonal phase."}], "agreement": {"margin": 2.0, "all methods": {"on_each_member's_sign": {"agree": 2, "disagree": 0}, "on_each_pair's_order": {"agree": 1, "disagree": 0}}, "r²SCAN against r²SCAN+rVV10": {"on_each_member's_sign": {"agree": 2, "disagree": 0}, "on_each_pair's_order": {"agree": 1, "disagree": 0}, "mean_difference": -2.0, "mean_absolute_difference_as_percent_of_the_mean_size": 7.8, "mean_absolute_difference_in_changes_between_members_as_percent_of_their_mean_size": 3.6}, "PBEsol against r²SCAN+rVV10": {"on_each_member's_sign": {"agree": 2, "disagree": 0}, "on_each_pair's_order": {"agree": 1, "disagree": 0}, "mean_difference": 2.35, "mean_absolute_difference_as_percent_of_the_mean_size": 12.0, "mean_absolute_difference_in_changes_between_members_as_percent_of_their_mean_size": 18.3}, "LDA against r²SCAN+rVV10": {"on_each_member's_sign": {"agree": 2, "disagree": 0}, "on_each_pair's_order": {"agree": 1, "disagree": 0}, "mean_difference": 2.05, "mean_absolute_difference_as_percent_of_the_mean_size": 20.6, "mean_absolute_difference_in_changes_between_members_as_percent_of_their_mean_size": 31.4}, "HSE06 against r²SCAN+rVV10": {"on_each_member's_sign": {"agree": 2, "disagree": 0}, "on_each_pair's_order": {"agree": 1, "disagree": 0}, "mean_difference": -1.4, "mean_absolute_difference_as_percent_of_the_mean_size": 5.5, "mean_absolute_difference_in_changes_between_members_as_percent_of_their_mean_size": 1.8}}}, {"quantity": "the barrier to uniform reversal across the cation planes, in meV per formula unit", "methods_and_checks": ["DFT, from structures that the learned potential PET-MAD proposed. Each semilocal functional has its own relaxations, and any other method is a single point on those of r²SCAN+rVV10. A barrier is its top over the starting state, so it leaves out the larger climb from any lower structure on the way. Barriers have no measured values. The nearest checks against measurements follow, for r²SCAN+rVV10. The steepest slope of a uniform reversal's energy against its polarisation, on the route where it's least, against the coercive fields along c of (111) HfO2 films with Ce, Y or Zr: 7.7 times as large on 5 values (mark 50%). This missed our marks. Films switch by nuclei and moving walls."], "members": [{"member": "n = 0 (Zr32O64)", "r²SCAN+rVV10": 129.1, "r²SCAN": 142.4, "PBEsol": 134.8, "LDA": 130.7, "HSE06": 163.8, "RPA@r²SCAN": 144.0}, {"member": "n = 1 (Zr31SiO64)", "r²SCAN+rVV10": 142.6, "r²SCAN": 154.4, "PBEsol": 148.4, "LDA": 138.1, "HSE06": 175.0}, {"member": "n = 2 (Zr30Si2O64)", "r²SCAN+rVV10": 168.3, "r²SCAN": 180.4, "PBEsol": 169.5, "LDA": 166.3, "HSE06": 198.9}, {"member": "n = 3 (Zr29Si3O64)", "note": "No value, as the polar phase relaxed to a structure nearer to the tetragonal phase."}, {"member": "n = 4 (Zr28Si4O64)", "note": "No value, as the polar phase relaxed to a structure nearer to the tetragonal phase."}, {"member": "n = 6 (Zr26Si6O64)", "note": "No value, as the polar phase relaxed to a structure nearer to the tetragonal phase."}], "agreement": {"margin": 2.0, "all methods": {"on_each_member's_sign": {"agree": 3, "disagree": 0}, "on_each_pair's_order": {"agree": 3, "disagree": 0}}, "r²SCAN against r²SCAN+rVV10": {"on_each_member's_sign": {"agree": 3, "disagree": 0}, "on_each_pair's_order": {"agree": 3, "disagree": 0}, "mean_difference": 12.4, "mean_absolute_difference_as_percent_of_the_mean_size": 8.5, "mean_absolute_difference_in_changes_between_members_as_percent_of_their_mean_size": 3.8}, "PBEsol against r²SCAN+rVV10": {"on_each_member's_sign": {"agree": 3, "disagree": 0}, "on_each_pair's_order": {"agree": 3, "disagree": 0}, "mean_difference": 4.23, "mean_absolute_difference_as_percent_of_the_mean_size": 2.9, "mean_absolute_difference_in_changes_between_members_as_percent_of_their_mean_size": 11.7}, "LDA against r²SCAN+rVV10": {"on_each_member's_sign": {"agree": 3, "disagree": 0}, "on_each_pair's_order": {"agree": 3, "disagree": 0}, "mean_difference": -1.63, "mean_absolute_difference_as_percent_of_the_mean_size": 1.8, "mean_absolute_difference_in_changes_between_members_as_percent_of_their_mean_size": 15.6}, "HSE06 against r²SCAN+rVV10": {"on_each_member's_sign": {"agree": 3, "disagree": 0}, "on_each_pair's_order": {"agree": 3, "disagree": 0}, "mean_difference": 32.6, "mean_absolute_difference_as_percent_of_the_mean_size": 22.2, "mean_absolute_difference_in_changes_between_members_as_percent_of_their_mean_size": 10.5}}}, {"quantity": "the barrier on the lowest free path found, in meV per formula unit", "methods_and_checks": ["DFT, from structures that the learned potential PET-MAD proposed. Each semilocal functional has its own relaxations, and any other method is a single point on those of r²SCAN+rVV10. A barrier is its top over the starting state, so it leaves out the larger climb from any lower structure on the way. On a free path the rows of atoms needn't reverse in step, so its barrier depends on the cell's size. The main method is r²SCAN+rVV10. The other methods have only the saddle that is highest in the main one. Barriers have no measured values. The nearest checks against measurements follow, for r²SCAN+rVV10. The steepest slope of a uniform reversal's energy against its polarisation, on the route where it's least, against the coercive fields along c of (111) HfO2 films with Ce, Y or Zr: 7.7 times as large on 5 values (mark 50%). This missed our marks. Films switch by nuclei and moving walls."], "members": [{"member": "n = 0 (Zr32O64)", "note": "Its rows are in step at its top.", "r²SCAN+rVV10": 42.2, "r²SCAN": 40.8, "PBEsol": 41.6, "LDA": 38.3, "HSE06": 40.9}, {"member": "n = 1 (Zr31SiO64)", "note": "Its own record lists a doubt. In PET-MAD the free path passes through a structure 12 meV per formula unit below both polar states. The barrier that is given counts from the start, and the climb out of that structure is larger.", "r²SCAN+rVV10": 2.5, "r²SCAN": 1.4, "PBEsol": 4.8, "LDA": 6.5, "HSE06": 1.1}, {"member": "n = 2 (Zr30Si2O64)", "note": "Not every route had a reversed state to search towards. Its own record lists a doubt. In PET-MAD the free path passes through a structure 32 meV per formula unit below both polar states. The barrier that is given counts from the start, and the climb out of that structure is larger.", "r²SCAN+rVV10": 4.4, "r²SCAN": 3.9, "PBEsol": 5.7, "LDA": 1.0, "HSE06": 4.5}, {"member": "n = 3 (Zr29Si3O64)", "note": "No value, as the polar phase relaxed to a structure nearer to the tetragonal phase."}, {"member": "n = 4 (Zr28Si4O64)", "note": "No value, as the polar phase relaxed to a structure nearer to the tetragonal phase."}, {"member": "n = 6 (Zr26Si6O64)", "note": "No value, as the polar phase relaxed to a structure nearer to the tetragonal phase."}], "agreement": {"margin": 2.0, "all methods": {"on_each_member's_sign": {"agree": 1, "disagree": 0, "too_close_to_tell": 2}, "on_each_pair's_order": {"agree": 2, "disagree": 1}}, "r²SCAN against r²SCAN+rVV10": {"on_each_member's_sign": {"agree": 2, "disagree": 0, "too_close_to_tell": 1}, "on_each_pair's_order": {"agree": 2, "disagree": 0, "too_close_to_tell": 1}, "mean_difference": -1.0, "mean_absolute_difference_as_percent_of_the_mean_size": 6.1, "mean_absolute_difference_in_changes_between_members_as_percent_of_their_mean_size": 2.3}, "PBEsol against r²SCAN+rVV10": {"on_each_member's_sign": {"agree": 3, "disagree": 0}, "on_each_pair's_order": {"agree": 2, "disagree": 0, "too_close_to_tell": 1}, "mean_difference": 1.0, "mean_absolute_difference_as_percent_of_the_mean_size": 8.6, "mean_absolute_difference_in_changes_between_members_as_percent_of_their_mean_size": 7.3}, "LDA against r²SCAN+rVV10": {"on_each_member's_sign": {"agree": 2, "disagree": 0, "too_close_to_tell": 1}, "on_each_pair's_order": {"agree": 2, "disagree": 0, "too_close_to_tell": 1}, "mean_difference": -1.1, "mean_absolute_difference_as_percent_of_the_mean_size": 23.0, "mean_absolute_difference_in_changes_between_members_as_percent_of_their_mean_size": 19.9}, "HSE06 against r²SCAN+rVV10": {"on_each_member's_sign": {"agree": 2, "disagree": 0, "too_close_to_tell": 1}, "on_each_pair's_order": {"agree": 2, "disagree": 0, "too_close_to_tell": 1}, "mean_difference": -0.867, "mean_absolute_difference_as_percent_of_the_mean_size": 5.7, "mean_absolute_difference_in_changes_between_members_as_percent_of_their_mean_size": 3.8}}}, {"quantity": "the polarisation that reverses by the tetragonal structure, in μC/cm²", "methods_and_checks": ["DFT, from structures that the learned potential PET-MAD proposed. Each semilocal functional has its own relaxations, and any other method is a single point on those of r²SCAN+rVV10. The nearest checks against measurements follow, for r²SCAN+rVV10. The polarisation by the tetragonal route, against spontaneous ones inferred from Y-doped HfO2 films: 12% off on 3 values (mark 20%). This met our marks. That polarisation, against √3 times the remanent one of (111) HfO2 films with Ce, Y or Zr: 2.1 times as large on 5 values (mark 20%); the changes are 46% off; 2 of 2 go the right way. This missed our marks. A remanent value counts only the part of a film that is polar and switches."], "members": [{"member": "n = 0 (Zr32O64)", "r²SCAN+rVV10": 53.7, "r²SCAN": 51.7, "PBEsol": 54.5, "LDA": 56.4}, {"member": "n = 1 (Zr31SiO64)", "r²SCAN+rVV10": 47.5, "r²SCAN": 45.0, "PBEsol": 48.9, "LDA": 51.3}, {"member": "n = 2 (Zr30Si2O64)", "note": "No value, as the reversed state relaxed to a structure nearer to the tetragonal phase."}, {"member": "n = 3 (Zr29Si3O64)", "note": "No value, as the polar phase relaxed to a structure nearer to the tetragonal phase."}, {"member": "n = 4 (Zr28Si4O64)", "note": "No value, as the polar phase relaxed to a structure nearer to the tetragonal phase."}, {"member": "n = 6 (Zr26Si6O64)", "note": "No value, as the polar phase relaxed to a structure nearer to the tetragonal phase."}], "agreement": {"margin": 0.3, "all methods": {"on_each_member's_sign": {"agree": 2, "disagree": 0}, "on_each_pair's_order": {"agree": 1, "disagree": 0}}, "r²SCAN against r²SCAN+rVV10": {"on_each_member's_sign": {"agree": 2, "disagree": 0}, "on_each_pair's_order": {"agree": 1, "disagree": 0}, "mean_difference": -2.25, "mean_absolute_difference_as_percent_of_the_mean_size": 4.4, "mean_absolute_difference_in_changes_between_members_as_percent_of_their_mean_size": 8.1}, "PBEsol against r²SCAN+rVV10": {"on_each_member's_sign": {"agree": 2, "disagree": 0}, "on_each_pair's_order": {"agree": 1, "disagree": 0}, "mean_difference": 1.1, "mean_absolute_difference_as_percent_of_the_mean_size": 2.2, "mean_absolute_difference_in_changes_between_members_as_percent_of_their_mean_size": 9.7}, "LDA against r²SCAN+rVV10": {"on_each_member's_sign": {"agree": 2, "disagree": 0}, "on_each_pair's_order": {"agree": 1, "disagree": 0}, "mean_difference": 3.25, "mean_absolute_difference_as_percent_of_the_mean_size": 6.4, "mean_absolute_difference_in_changes_between_members_as_percent_of_their_mean_size": 17.7}}}, {"quantity": "the polarisation that reverses across the cation planes, in μC/cm²", "methods_and_checks": ["DFT, from structures that the learned potential PET-MAD proposed. Each semilocal functional has its own relaxations, and any other method is a single point on those of r²SCAN+rVV10. The nearest checks against measurements follow, for r²SCAN+rVV10. The polarisation by the tetragonal route, against spontaneous ones inferred from Y-doped HfO2 films: 12% off on 3 values (mark 20%). This met our marks. That polarisation, against √3 times the remanent one of (111) HfO2 films with Ce, Y or Zr: 2.1 times as large on 5 values (mark 20%); the changes are 46% off; 2 of 2 go the right way. This missed our marks. A remanent value counts only the part of a film that is polar and switches."], "members": [{"member": "n = 0 (Zr32O64)", "r²SCAN+rVV10": 66.5, "r²SCAN": 67.8, "PBEsol": 66.2, "LDA": 66.1}, {"member": "n = 1 (Zr31SiO64)", "r²SCAN+rVV10": 72.6, "r²SCAN": 74.4, "PBEsol": 71.9, "LDA": 71.5}, {"member": "n = 2 (Zr30Si2O64)", "r²SCAN+rVV10": 79.9, "r²SCAN": 81.3, "PBEsol": 79.0, "LDA": 78.8}, {"member": "n = 3 (Zr29Si3O64)", "note": "No value, as the polar phase relaxed to a structure nearer to the tetragonal phase."}, {"member": "n = 4 (Zr28Si4O64)", "note": "No value, as the polar phase relaxed to a structure nearer to the tetragonal phase."}, {"member": "n = 6 (Zr26Si6O64)", "note": "No value, as the polar phase relaxed to a structure nearer to the tetragonal phase."}], "agreement": {"margin": 0.3, "all methods": {"on_each_member's_sign": {"agree": 3, "disagree": 0}, "on_each_pair's_order": {"agree": 3, "disagree": 0}}, "r²SCAN against r²SCAN+rVV10": {"on_each_member's_sign": {"agree": 3, "disagree": 0}, "on_each_pair's_order": {"agree": 3, "disagree": 0}, "mean_difference": 1.5, "mean_absolute_difference_as_percent_of_the_mean_size": 2.1, "mean_absolute_difference_in_changes_between_members_as_percent_of_their_mean_size": 3.7}, "PBEsol against r²SCAN+rVV10": {"on_each_member's_sign": {"agree": 3, "disagree": 0}, "on_each_pair's_order": {"agree": 3, "disagree": 0}, "mean_difference": -0.633, "mean_absolute_difference_as_percent_of_the_mean_size": 0.9, "mean_absolute_difference_in_changes_between_members_as_percent_of_their_mean_size": 4.5}, "LDA against r²SCAN+rVV10": {"on_each_member's_sign": {"agree": 3, "disagree": 0}, "on_each_pair's_order": {"agree": 3, "disagree": 0}, "mean_difference": -0.867, "mean_absolute_difference_as_percent_of_the_mean_size": 1.2, "mean_absolute_difference_in_changes_between_members_as_percent_of_their_mean_size": 5.2}}}]}